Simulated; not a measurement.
{"formula": "Ba2YCu4O8", "space_group": "Cmmm", "property": "relaxed structure and ground state", "method": {"name": "r²SCAN", "program": "VASP 6.6.1", "in_general": "The crystal is relaxed with density functional theory in VASP, a plane-wave PAW code, using r²SCAN, a meta-GGA functional, with spin. DFT starts from a learned potential's guess (PET-MAD or PET-OMat) where that lies near the starting structure, and from the starting structure too where the guess goes far. A few collinear magnetic orders are tried wherever a moment survives, and the relaxation keeps the starting symmetry unless such an order lowers it. All this is at 0 K, for perfectly ordered crystals, without zero-point energy, spin–orbit coupling, a Hubbard U or long-range dispersion forces. VASP gives the energies, forces and stresses, and our own optimiser moves the atoms and the cell, with the stress corrected for the finite cutoff.", "caveats": ["The ground state's runs didn't search the filling of the open d or f shell, so a state of lower energy, perhaps with a gap, may have been missed."]}, "values": {"volume_Å3_per_atom": 13.44, "density_g_per_cm3": 6.14, "formation_energy_eV_per_atom": -1.901, "cohesive_energy_eV_per_atom": 4.98, "band_gap_eV": 0.0, "magnetic_order": "antiferromagnetic", "net_spin_moment_μB_per_formula_unit": 0.0, "largest_atomic_spin_moment_μB": 0.48}, "structure": {"cell": {"a": 3.859, "b": 27.075, "c": 3.858}, "sites": [["Ba", "4i", 0, 0.1353, 0], ["Y", "2a", 0, 0, 0], ["Cu", "4j", 0, 0.2869, 0.5], ["Cu", "4j", 0, 0.4387, 0.5], ["O", "4i", 0, 0.4471, 0], ["O", "4j", 0, 0.0526, 0.5], ["O", "4j", 0, 0.2178, 0.5], ["O", "4j", 0, 0.3542, 0.5]], "relaxed_in": "r²SCAN", "starting_structure": "a measured one from the Crystallography Open Database", "before_relaxation": {"space_group": "Cmmm", "cell": {"a": 3.871, "b": 27.231, "c": 3.84}, "sites": [["Ba", "4i", 0, 0.135, 0], ["Y", "2a", 0, 0, 0], ["Cu", "4j", 0, 0.287, 0.5], ["Cu", "4j", 0, 0.4386, 0.5], ["O", "4i", 0, 0.4475, 0], ["O", "4j", 0, 0.0521, 0.5], ["O", "4j", 0, 0.2182, 0.5], ["O", "4j", 0, 0.3544, 0.5]]}}, "measured": ["Measured at 295 K: a = 3.871 Å, b = 27.231 Å and c = 3.840 Å (Lightfoot et al., Acta Crystallographica C, 1991; COD 1000031). The relaxed volume is 0.4% smaller. In the measured cell, the relaxed fractional coordinates put every atom within 0.02 Å of its measured place."], "notes_on_the_results": {"notes": ["Relaxed Ba₂YCu₄O₈: space group Cmmm, 15 atoms in the primitive cell, 13.44 Å³ per atom, 6.14 g/cm³", "Neighbours: Ba has 10 O (4 at 2.74, 4 at 2.95 and 2 at 2.96 Å). Y has 8 O at 2.40 Å [YO₈ cube]. Cu1 has 4 O (1 at 1.82, 1 at 1.87 and 2 at 1.93 Å) [CuO₄ square, angles 86 to 94°]. Cu2 has 5 O (4 at 1.94 and 1 at 2.29 Å) [CuO₅ square pyramid]. O1 and O2 have 2 Cu at 1.94 Å (166 to 167° apart), 2 Y at 2.40 Å and 2 Ba at 2.95 to 2.96 Å. O3 has 3 Cu (1 at 1.87 and 2 at 1.93 Å) and 2 Ba at 2.95 Å. O4 has 2 Cu at 1.82 and 2.29 Å (180° apart) and 4 Ba at 2.74 Å. The shortest Cu–Cu distance is 2.78 Å, Y–Cu 3.19 Å, Ba–Cu 3.39 Å, Ba–Y 3.66 Å, Ba–Ba 3.86 Å and Y–Y 3.86 Å.", "Formation energy: −1.901 eV per atom, from bcc Ba (space group Im-3m), hcp Y (space group P6_3/mmc, ferromagnetic in r²SCAN, unlike the real metal; the moments lower it by about 40 meV per atom), fcc Cu (space group Fm-3m) and O₂ molecules.", "Magnetism: antiferromagnetic, with no net moment. Spins are parallel out to 3.32 Å, and opposed in all of the Cu2–Cu2 pairs at 3.86 Å and in all at 5.09 Å. The spins form alternating (111) layers, 2.7 Å apart. The pairs that O bridges at over 140° are Cu–O–Cu at 3.86 Å (166 to 167°), all opposed. The moments within atomic spheres, whose radii are about 0.4 of each atom's shortest bond and so grow with it, are Cu2 ±0.48 μB.", "This is the lowest state found from nine collinear starts. On the structure relaxed from parallel spins, rougher runs with fewer k-points give the states these energies in meV per magnetic atom, by the share of Cu2–Cu2 pairs that are opposed: this order (none at 3.34 Å and all at 3.85 Å), −37; parallel (0.2 μB on Cu), 0; all at 3.34 Å and none at 3.85 Å (0.2 μB on Cu), +0.8; no moments, +1.5. With each relaxed and with the full k-points, this state lies 35 meV per magnetic atom below the state without moments. The list leaves out further states, from +1.6 up. The atoms that count as magnetic here are half of the Cu.", "Band gap (r²SCAN): none, so it is a metal. The density of states at the Fermi level, averaged over about 0.1 eV, is 0.15 per eV per atom."]}, "run_times": {"this_calculation": ["VASP, r²SCAN single point, 12 runs (15 atoms, light settings): from 4.8 min (30 k-points, spin-polarised) to 62 min (140 k-points, spin-polarised) on 4 vCPUs, summing to 3.0 h.", "VASP, r²SCAN single point, 11 runs (spin-polarised): from 6.2 min (15 atoms, 200 k-points) to 77 min (30 atoms, 60 k-points, light settings) on 16 vCPUs, summing to 3.2 h.", "The learned potential PET-OMat, finite-difference Hessian to precondition DFT's relaxation, 7 runs: from 8 s (15 atoms) to 16 s (30 atoms) on 4 vCPUs (AMD EPYC), summing to 78 s.", "VASP, r²SCAN relaxation, 5 runs (15 atoms): from 9.8 min (112 k-points, spin-polarised, 2 steps) to 24 min (200 k-points, spin-polarised, 3 steps) on 16 vCPUs, summing to 73 min.", "VASP, r²SCAN relaxation, 2 runs (30 atoms, spin-polarised): 25 min (64 k-points, 3 steps) and 61 min (120 k-points, 4 steps) on 32 vCPUs (AMD EPYC).", "VASP, r²SCAN single point with band energies (30 atoms, 120 k-points, bands at 106 k-points, spin-polarised): 42 min on 32 vCPUs (AMD EPYC).", "Together these used 151 vCPU-hours."]}}